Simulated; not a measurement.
{"formula": "Sr9In3O2", "space_group": "P-3m1", "property": "magnetic ground state among collinear orders", "method": {"name": "r²SCAN", "program": "dft", "known_error": "On metals with no moment on V to Ni or in an f shell in our tests, it told rightly whether a magnet has a net moment or is an antiferromagnet in 4 of 7, gave moments to 7 of 18 that have no magnetic order, and made weak magnets' moments several times too large. Its competing phases and elements may have used one too. Put on one zero, their energies agreed within 0.13 meV per atom in nine of ten, but about one magnetic run in fifty ended in another state."}, "notes": ["The moments are spins alone, and a site's is that within a sphere whose radius is about 0.4 of its atom's shortest bond.", "A label such as In2 counts that element's sites, in the structure's order.", "r²SCAN can give a metal moments that are too large, or that the real one lacks, and can choose the wrong order."], "caution": "Some of these results are doubtful; see the notes after them.", "values": {"magnetic_order": "antiferromagnetic", "kind_of_order_is_decided_in_this_method": true, "net_moment_μB_per_formula_unit": 0.0, "site_moments_μB": {"In2": [0.18, -0.18]}, "list_of_orders": [{"order": "the ground state's order", "energy_meV_per_magnetic_atom": -1.8}, {"order": "parallel spins", "energy_meV_per_magnetic_atom": 0}, {"order": "spins opposed in all of the In2–In2 pairs at 5.26 Å and 2/3 of the In1–In2 pairs at 7.46 Å", "energy_meV_per_magnetic_atom": 49}]}, "structure": {"cell": {"a": 7.467, "c": 9.16}, "sites": [["Sr", "3e", 0.5, 0, 0], ["Sr", "6i", 0.1735, 0.8265, 0.3228], ["In", "1a", 0, 0, 0], ["In", "2d", "1/3", "2/3", 0.6641], ["O", "2d", "1/3", "2/3", 0.1649]], "relaxed_in": "r²SCAN", "starting_structure": "a calculated one from the Alexandria database"}, "ground_state": {"method": "r²SCAN", "program": "dft", "energy_above_hull_meV_per_atom": 29}, "notes_on_the_results": {"notes": ["By their coarse meshes of k-points, the list's energies can be several meV off.", "Spins are parallel out to 7.47 Å, and opposed in all of the In2–In2 pairs at 7.51 Å and in none at 9.13 Å. The spins form (001) layers 3.0 to 6.2 Å apart, two up and two down.", "This is the lowest state found from ten collinear starts. The list's distances and energies, per magnetic atom, are from rougher runs with fewer k-points, on the structure relaxed from parallel spins. With the full k-points, and relaxed only where that promised a gain, this state lies 7.3 meV per magnetic atom below parallel spins. Relaxing this order promised next to no gain, so its structure is the one to which the parallel start relaxed. The list leaves out further states, from +90 up. The atoms that count as magnetic here are 2/3 of the In."]}}